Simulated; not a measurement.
{"formula": "Sr2Nb2O7", "space_group": "Cmc2_1", "property": "core-level shift in X-ray photoemission", "of": {"line": "Sr 3d", "reference": "strontium, in space group 225"}, "method": {"name": "r²SCAN without spin–orbit coupling, with a core electron taken out of one atom in a supercell of 132 atoms, and the valence electrons relaxed (ΔSCF). Our own script subtracts the reference crystal's result", "program": "VASP 6.6.1, with our DFT code and pydefect 0.10.1 for a charged supercell's images", "known_error": "In our tests on 16 lines of oxides with a gap, 11 shifts were 0.4 to 1.5 eV above the measured ones, by 1.1 on average, and the others, which were Ti's and those of the narrow-gap Bi₂O₂Se, were up to 0.8 below them."}, "notes": ["The hole leaves the supercell charged. The screening part includes a correction of +0.38 eV for its periodic images, with the electrons' permittivity of 4.1 to 4.6 that our DFT code gives in r²SCAN.", "Counted from the valence band's top, as the known error's measurements of such crystals are too, a shift tells as much of that top as of the atom's charge. Counted from the Fermi level, as most spectra are, the line would lie higher by up to that top's real distance from the conduction band. The top is r²SCAN's, whose error differs between kinds of state, so a small shift between two crystals with unlike tops may be the functional's.", "The sites of Sr are numbered as the structure lists them, and a value without a site is the mean over its atoms.", "A positive shift is a higher binding energy than the reference's. The initial-state part is from the level's depth in the ground state, and the screening part is positive where the hole is screened less well than in the reference. Satellites, vibrations and surfaces are left out.", "The level's depth is from the crystal's own cell, and the screening part from two runs of the supercell with the same settings, with the hole and without. There the hole's atom is a species of its own, and the others may have softer PAW files.", "The reference was calculated at its measured structure.", "The remaining notes are on the crystal's structure and ground state.", "In a wide-gap oxide of Ti, V, Nb, Ta, Mo or W, the gap in r²SCAN is typically 0 to 15% below the measured edge of absorption, by our tests."], "values": {"binding_energy_from_the_valence_band_top_eV": 131.1, "binding_energy_shift_eV": -3.1, "initial_state_part_eV": -4.83, "screening_part_eV": 1.73, "binding_energy_from_the_valence_band_top_by_site_eV": {"Sr1": 131.18, "Sr2": 131.02}, "binding_energy_shift_by_site_eV": {"Sr1": -3.02, "Sr2": -3.18}, "initial_state_part_by_site_eV": {"Sr1": -4.69, "Sr2": -4.98}, "screening_part_by_site_eV": {"Sr1": 1.67, "Sr2": 1.79}, "counted_from": "the valence band's top", "reference_counted_from": "the Fermi level"}, "structure": {"cell": {"a": 3.961, "b": 26.88, "c": 5.736}, "sites": [["Sr", "4a", 0, 0.0515, 0], ["Sr", "4a", 0, 0.2078, 0.4339], ["Nb", "4a", 0, 0.3383, 0.4677], ["Nb", "4a", 0, 0.4419, 0.9989], ["O", "4a", 0, 0.0486, 0.5265], ["O", "4a", 0, 0.1508, 0.0029], ["O", "4a", 0, 0.2855, 0.6798], ["O", "4a", 0, 0.3001, 0.2056], ["O", "4a", 0, 0.3895, 0.7947], ["O", "4a", 0, 0.4073, 0.3027], ["O", "4a", 0, 0.4924, 0.752]], "relaxed_in": "r²SCAN", "starting_structure": "a measured one from the Crystallography Open Database"}, "ground_state": {"method": "r²SCAN", "program": "our DFT code", "energy_above_hull_meV_per_atom": 0, "magnetic_order": "none"}, "run_times": {"this_property": ["Our DFT code, r²SCAN DFPT permittivity and Born charges with their ground state (22 atoms, 40 k-points, 120-point k-mesh for the field's response in a reduced basis): 2.7 min on 16 vCPUs (AMD EPYC).", "pydefect, image-charge correction: 1 s on 4 vCPUs (Intel Xeon).", "Its runs, timed or not, include those on its reference."]}}